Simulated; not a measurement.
{"property": "capture of carriers at a defect's level", "host": "diamond", "formula": "C", "space_group": "Fd-3m", "defect": "Al on a site of C next to Ge on a site of C", "symbol": "Al_C–Ge_C", "level": "(+1/0)", "series": ["Capture at the levels of Al_C–Ge_C in diamond", "Capture at the (+1/0) level of Al_C in diamond, alone and with a neighbouring defect", "Capture at the (+1/0) level of Ge_C in diamond, alone and with a neighbouring defect"], "method": "Every value is calculated by DFT, and not measured, in our plane-wave PAW DFT code. Each is under its method's name: the screened hybrid HSE06; DD-r²SCAN, which is r²SCAN with a share of 1/ε∞ = 0.173 of unscreened exact exchange; the middle-range hybrid HISS; or plain r²SCAN, whose gap is too narrow. The cell has 216 sites, on r²SCAN's lattice, with a shifted 2×2×2 k-mesh and smooth cutoffs centred on 390 eV (HSE06, DD-r²SCAN, HISS and r²SCAN). Each charge's start came from a search of many sites, shapes and spins in r²SCAN and HSE06, on an earlier build. HSE06 relaxed those starts. To find two states that a downhill path joins, one charge's structure is then given the other charge and relaxed. Each method relaxed both states at those spins, and followed each along the line through the minima, with closed shells kept unpolarised. Lower electronic states were searched for at both minima's structures, and not at the other points. The points take a looser SCF tolerance than the default, which moved a test's energy by under 0.2 meV. Where the carrier leaves its orbital on the defect, the difference of the two curves is extended as a straight line. Levels have Kumagai and Oba's correction (Phys. Rev. B 89, 195205), and count from that method's own band edges. Cross-sections follow Alkauskas, Yan and Van de Walle (Phys. Rev. B 90, 075202), on each method's anharmonic curves. All take HSE06's electron–phonon coupling with the bands within 26 meV of the edge, uncorrected for the cell's charge, and a point charge's Sommerfeld factor at HSE06's harmonic mean mass. That analysis is by our own code. There is no spin–orbit coupling, dispersion term, vibrational entropy or narrowing of the gap by vibrations.", "lab_check": {"result": "This kind missed most of the marks that were set before it was compared with measurements. Only its levels passed. The figures are HSE06's, mostly for Si, Ge and GaN, and no gate oxide or silicon nitride was checked.", "levels": "Passed in HSE06 and DD-r²SCAN, and missed in the other two. 55 of 57 were found, and missed by 0.13 eV on average (10% of the gap), and by up to 0.67. DD-r²SCAN's missed by 0.13, HISS's by 0.18 and r²SCAN's by 0.28. Differences within a host missed by 0.14 eV, which is 90% of their mean size, though those over 0.2 eV had the right sign in 93% of pairs. The only three in oxides (Ga₂O₃ and ZnO) were all about 0.4 eV too shallow (34 to 71% of their depth). HSE06's gaps of GaN and AlN are 8% too narrow, and the other hybrids' 5 to 16% too wide. Oxides' gaps may be further off.", "relaxation_energies": "Missed. 20 were too large by 0.17 eV on average (53% of the measured mean), as an offset and not a factor, and the other hybrids' were larger still. In GaN about 0.07 eV of that comes from how the measured ones are defined. Changes within a host were good to 28%, and those over 0.1 eV had the right sign in 96% of pairs. Ten phonon energies were 37% too low, largely as they leave out the ions beyond the cell.", "light": "Missed. All 16 energies were too low, by 0.45 eV on average (17%; DD-r²SCAN's missed by 12% and HISS's by 11%) and by up to 1.3 in ZnO, though changes over 0.2 eV within a host all had the right sign. Ten widths in GaN were within 11% on average, but their order was unreliable.", "cross_sections": "Missed badly. 30 of 44 got a value. The 16 that release under three times their relaxation energy were off by a median factor of 10, and by up to 10⁵. The other 14 were off by a median factor of about 6,000, and by up to 10¹⁰ or more, nearly all too low, as were all 7 at attractive centres.", "barriers": "Missed. The cross-sections' own had a value for only 11, which missed by 0.02 eV on average, or as much as their size. Of the 16 classical barriers on the curves, 8 were under 0.1 eV, and the rest were 0.12 to 2.3 eV. So a high barrier or a small cross-section here doesn't show that the real capture is slow."}, "known_error": "A random sample, of 69 levels of 25 defects, was repeated in HSE06 in a cell about twice as large, at one k-point. In gaps over 2 eV the levels moved by 0.3% of the gap on average, the relaxation energies by 1.5% of their mean and the barriers by 5% of theirs. In narrower gaps those were 1.3%, 7% and 27%, the last mostly in a few cases. Cross-sections typically moved under twofold, but at worst by over 10⁵ (in Ge). By the later, fuller set of those repeats, about one in nine distances between the minima, and one in seven Huang–Rhys factors, moved by 10% or more. Searching 26 crossings in all coordinates changed their barriers by about 20% of their mean, and lowered 5 by over 0.1 eV. In a small cell, VASP's HSE06 repeated 172 sums of the two relaxation energies to 0.3% of their mean in the wider gaps, and to 0.5% in the narrower. In one more it ended in another electronic state, and was 55% higher. A barrier that rests on an extended curve is rough. Searching 61 defects again, with three times the random moves, found a lower state at 7 of their 183 stable charges (4%).", "definitions": "Q is the mass-weighted distance along the straight line from the higher charge's minimum (x = 0) to the lower's (x = 1). A charge's relaxation energy is its energy at the other's structure above its own minimum. Its phonon energy is from the cell's curvature along Q about that minimum, and its Huang–Rhys factor counts the phonons in its relaxation. A barrier on the curves is the least classical energy at which the two states meet, with the carrier at its band's edge. Tunnelling or a crossing off the line can make a real activation energy far lower, and a repulsive centre's field adds to it. Marcus's is (released − λ)²/4λ, for the mean relaxation energy λ, where the two are within twofold. A capture is inverted if it releases more than the final charge's relaxation energy. Light's energies are vertical ones, between the level and that band's edge. They're given where they lie in the gap and both charges keep the carrier on the defect, and don't show that it glows. A width is at half height, for a Gaussian. It takes one vibration along the line for all those in the cell, and so is narrower than they would give wherever soft and stiff ones both take part. A cross-section is for direct capture by many phonons alone, into one final structure, and is the coefficient over √(3kT/m), with the density-of-states mass. It leaves out capture through excited or hydrogen-like states, other vibrations, Auger capture and light, so a real one can be far larger. The carrier is taken to be in its band, though many oxides trap holes by themselves. A host's atom between the sites, with an empty site beside it, has sometimes just swung aside by about 1 Å, with its bonds whole. A small v is a vacancy.", "notes_with_values_in_HSE06_unless_they_name_another_method": ["Some of these results are doubtful; see the notes after them."], "band_gap_eV": {"HSE06": 5.29, "DD-r²SCAN": 5.59, "HISS": 6.02, "r²SCAN": 4.36}, "level_above_valence_band_eV": {"HSE06": 2.52, "DD-r²SCAN": 2.61, "HISS": 2.78, "r²SCAN": 2.04}, "distance_between_the_minima_u½Å": {"HSE06": 2.17, "DD-r²SCAN": 2.15, "HISS": 2.29, "r²SCAN": 2.05}, "longest_move_of_an_atom_Å": {"HSE06": 0.27, "DD-r²SCAN": 0.26, "HISS": 0.28, "r²SCAN": 0.25}, "states": [{"charge": 1, "net_spin_μB": 0, "structure_in_HSE06": "One Al lies 0.98 Å from a 4-fold site of C, with 9 C at 1.78 to 2.18 Å and 1 Ge at 2.26 Å. One Ge lies on a 4-fold site of C, with 3 C at 1.82 Å and 1 Al at 2.26 Å. Those two atoms are 2.26 Å apart.", "relaxation_energy_eV": {"HSE06": 0.79, "DD-r²SCAN": 0.8, "HISS": 0.89, "r²SCAN": 0.72}, "phonon_energy_meV": {"HSE06": 43, "DD-r²SCAN": 43, "HISS": 43, "r²SCAN": 43}, "Huang_Rhys_factor": {"HSE06": 19.0, "DD-r²SCAN": 19.0, "HISS": 21.0, "r²SCAN": 17.0}}, {"charge": 0, "net_spin_μB": 1, "structure_in_HSE06": "One Al lies 0.71 Å from a 4-fold site of C, with 6 C at 1.75 to 2.07 Å and 1 Ge at 2.16 Å. One Ge lies on a 4-fold site of C, with 3 C at 1.79 Å and 1 Al at 2.16 Å. Those two atoms are 2.16 Å apart.", "relaxation_energy_eV": {"HSE06": 0.74, "DD-r²SCAN": 0.76, "HISS": 0.83, "r²SCAN": 0.69}, "phonon_energy_meV": {"HSE06": 35, "DD-r²SCAN": 36, "HISS": 35, "r²SCAN": 36}, "Huang_Rhys_factor": {"HSE06": 21.0, "DD-r²SCAN": 21.0, "HISS": 24.0, "r²SCAN": 19.0}}], "electron_capture": {"reaction": "Al_C–Ge_C(+1) + e⁻ → Al_C–Ge_C(0)", "centre": "attractive", "energy_released_eV": {"HSE06": 2.77, "DD-r²SCAN": 2.97, "HISS": 3.24, "r²SCAN": 2.32}, "barrier_rests_on_an_extended_curve_in": "HISS and r²SCAN", "barrier_on_the_curves_eV": {"HSE06": "not found, as too few points count", "DD-r²SCAN": "not found, as too few points count", "HISS": "over 2.5", "r²SCAN": "1.5 to over 2.5, by where the extension begins"}, "Marcus's_barrier_eV": {"HSE06": 1.31, "DD-r²SCAN": 1.54, "HISS": 1.63, "r²SCAN": 0.93}, "emitted_light_eV": {"HSE06": 2.03, "DD-r²SCAN": 2.21, "HISS": 2.4, "r²SCAN": 1.63}, "its_width_at_0_K_eV": {"HSE06": 0.38, "DD-r²SCAN": 0.39, "HISS": 0.4, "r²SCAN": 0.36}, "absorbed_light_that_frees_the_carrier_eV": {"HSE06": 3.57, "DD-r²SCAN": 3.78, "HISS": 4.13, "r²SCAN": 3.04}, "doubts_on_the_cross_section": "An attractive centre often captures much faster through its hydrogen-like states.", "direct_multiphonon_cross_section_at_300_K_cm²": {"HISS": "under 1e-24"}, "in_HSE06": {"coupling_eV_per_u½Å": 0.015, "coupling_taken_at": "Al_C–Ge_C(0)", "Sommerfeld_factor_at_300_K": 17.0}}, "hole_capture": {"reaction": "Al_C–Ge_C(0) + h⁺ → Al_C–Ge_C(+1)", "centre": "neutral", "energy_released_eV": {"HSE06": 2.52, "DD-r²SCAN": 2.61, "HISS": 2.78, "r²SCAN": 2.04}, "barrier_rests_on_an_extended_curve_in": "r²SCAN", "barrier_on_the_curves_eV": {"HSE06": "over 2.5", "DD-r²SCAN": "over 2.5", "HISS": "over 2.5"}, "Marcus's_barrier_eV": {"HSE06": 1.0, "DD-r²SCAN": 1.07, "HISS": 1.06, "r²SCAN": 0.64}, "emitted_light_eV": {"HSE06": 1.73, "DD-r²SCAN": 1.81, "HISS": 1.89, "r²SCAN": 1.32}, "its_width_at_0_K_eV": {"HSE06": 0.37, "DD-r²SCAN": 0.37, "HISS": 0.39, "r²SCAN": 0.35}, "absorbed_light_that_frees_the_carrier_eV": {"HSE06": 3.26, "DD-r²SCAN": 3.37, "HISS": 3.61, "r²SCAN": 2.73}, "doubts_on_the_cross_section": "In HSE06 the capture releases over three times its relaxation energy, where one vibration gives far too little, and other routes usually take over.", "direct_multiphonon_cross_section_at_300_K_cm²": {"HSE06": "under 1e-24", "DD-r²SCAN": "under 1e-24", "HISS": "under 1e-24", "r²SCAN": "under 1e-24"}, "in_HSE06": {"coupling_eV_per_u½Å": 0.028, "coupling_taken_at": "Al_C–Ge_C(+1)", "Sommerfeld_factor_at_300_K": 1.0}}, "agreement_between_methods": {"the_level_lies": {"in the gap's lower half": "HSE06, DD-r²SCAN, HISS and r²SCAN"}, "the_electron's_capture_is": {"inverted": "HSE06, DD-r²SCAN, HISS and r²SCAN"}, "the_hole's_capture_is": {"inverted": "HSE06, DD-r²SCAN, HISS and r²SCAN"}, "range_of_λ_among_the_hybrids_as_percent_of_its_mean": 12}, "atoms_in_HSE06": {"orbital_that_takes_the_carrier": "By Löwdin's projections at x = 0.5 and one k-point, which can make like atoms differ, it has 42% on Ge1 (mostly p), 8% on C3 (mostly p), 8% on C1 (mostly p) and 7% on C2 (mostly p), and 3% on the half of the atoms that is furthest from the defect.", "bonds_and_near_distances_that_change_most_Å_from_+1_to_0": ["C12–Al1 2.184 → 2.377", "C10–Al1 2.184 → 2.377", "C11–Al1 2.184 → 2.377", "C9–Al1 1.902 → 2.066", "C7–Al1 1.902 → 2.066", "C8–Al1 1.902 → 2.066"], "columns": "atom | place at x = 0, in Å from the defect's middle | move to x = 1, in Å | moments at x = 0 and 1, in μB", "nearest_atoms": ["Al1 | 0.65 0.65 0.65 | -0.15 -0.15 -0.15 | 0.00 0.11", "Ge1 | -0.65 -0.65 -0.65 | -0.10 -0.10 -0.10 | 0.00 0.32", "C1 | 1.04 1.04 -1.04 | 0.07 0.07 0.02 | 0.00 0.07", "C2 | 1.04 -1.04 1.04 | 0.07 0.02 0.07 | 0.00 0.07", "C3 | -1.04 1.04 1.04 | 0.02 0.07 0.07 | 0.00 0.07", "C4 | 0.24 -1.78 -1.78 | -0.01 -0.03 -0.03 | 0.00 0.03", "C5 | -1.78 -1.78 0.24 | -0.03 -0.03 -0.01 | 0.00 0.03", "C6 | -1.78 0.24 -1.78 | -0.03 -0.01 -0.03 | 0.00 0.03", "C7 | 1.92 0.02 1.92 | 0.00 0.01 0.00 | 0.00 0.02", "C8 | 1.92 1.92 0.02 | 0.00 0.00 0.01 | 0.00 0.02", "C9 | 0.02 1.92 1.92 | 0.01 0.00 0.00 | 0.00 0.02", "C10 | 0.96 2.79 0.96 | 0.01 -0.01 0.01 | 0.00 0.00", "C11 | 2.79 0.96 0.96 | -0.01 0.01 0.01 | 0.00 0.00", "C12 | 0.96 0.96 2.79 | 0.01 0.01 -0.01 | 0.00 0.00"]}, "curves_in_HSE06": {"columns": "x | Q in u½Å | the cell's energy in eV above its own minimum, of Al_C–Ge_C(+1) | of Al_C–Ge_C(0). Brackets mark a point that the curve leaves out, as one charge's electrons are changing their state there or before it, and a dash one that wasn't obtained.", "points": ["-1.42 | -3.07 | 2.607 | –", "-1.07 | -2.31 | 1.414 | (3.469)", "-0.73 | -1.57 | 0.621 | 2.384", "-0.39 | -0.84 | 0.167 | 1.495", "0.00 | 0.00 | 0.000 | 0.743", "0.25 | 0.54 | 0.060 | 0.407", "0.50 | 1.08 | 0.225 | 0.177", "0.75 | 1.63 | 0.475 | 0.044", "1.00 | 2.17 | 0.793 | 0.000", "1.45 | 3.14 | 1.509 | 0.143", "1.91 | 4.13 | 2.463 | 0.628", "2.32 | 5.03 | 3.578 | 1.437", "2.72 | 5.90 | 4.969 | 2.633"]}, "host_crystal": {"primitive_cell_Å": ["0.0000 1.7799 -1.7799", "-1.7799 -1.7799 0.0000", "0.0000 1.7799 1.7799"], "supercell_matrix": [[-3, 0, 3], [-3, 0, -3], [-3, -6, -3]], "nearest_image_Å": 10.7, "means_over_directions_in_r²SCAN": {"optical_permittivity": 5.78, "static_permittivity": 5.78}, "masses_of_one_band_and_valley_in_HSE06": {"electron": {"density_of_states": 0.48, "harmonic_mean": 0.37}, "hole": {"density_of_states": 0.61, "harmonic_mean": 0.33}}}, "notes_on_the_results": {"notes_with_values_in_HSE06_unless_they_name_another_method": ["In the search for starts this pair at 0 lay above its separated parts at every Fermi level, so there it isn't bound, and would last only while they can't move.", "In HSE06, DD-r²SCAN and HISS the bound on the hole's barrier holds only on this straight line. Two parabolas with the mean relaxation energy would cross at under half that height, so a bent path may be far lower.", "In r²SCAN the range of the electron's barrier includes an extension from a point at which two orbitals seem to mix, which tends to be too high."]}, "run_times": ["HSE06 relaxation and search for lower electronic states in our DFT code, 3 runs (216 atoms): 24 to 41 s each on one H100.", "HSE06 in our DFT code: both charges' relaxations, the points of both curves, and the searches for lower electronic states (216 atoms): 204 s on one H100.", "HSE06 relaxation of the perfect supercell, and band edges in the primitive cell, in our DFT code (216 atoms): 9 s on one H200.", "HSE06 electron–phonon couplings with the band edges in our DFT code (216 atoms): 103 s on one H100.", "DD-r²SCAN in our DFT code: both charges' relaxations, the points of both curves, and the searches for lower electronic states (216 atoms): 177 s on one H100.", "DD-r²SCAN relaxation of the perfect supercell, and band edges in the primitive cell, in our DFT code (216 atoms): 15 s on one H200.", "HISS in our DFT code: both charges' relaxations, the points of both curves, and the searches for lower electronic states (216 atoms): 317 s on one H100.", "HISS relaxation of the perfect supercell, and band edges in the primitive cell, in our DFT code (216 atoms): 27 s on one H200.", "r²SCAN in our DFT code: both charges' relaxations, the points of both curves, and the searches for lower electronic states (216 atoms): 959 s on 32 vCPUs (AMD EPYC 9755).", "r²SCAN relaxation of the perfect supercell, and band edges in the primitive cell, in our DFT code (216 atoms): 27 s on 32 vCPUs (Intel Xeon)."]}